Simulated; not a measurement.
{"formula": "La2Pt3Al5", "space_group": "Cmc2_1", "property": "electric field gradients and quadrupole couplings", "method": {"name": "r²SCAN", "program": "dft", "known_error": "These runs use's own PAW data, which differ from the ground state's."}, "notes": ["The gradients are for atoms at rest. Vzz is the tensor's principal value of largest size. A coupling is the size of eQVzz/h, for the isotope's tabulated quadrupole moment Q (Stone, IAEA, INDC(NDS)-0833, 2021). A site's number counts its element's sites in the structure's order.", "Spin–orbit coupling is left out, which can move the gradients at and beside Pt. In our tests it moved some heavy elements' by next to nothing, and Bi's in Bi₂Se₃ by over half."], "caution": "Some of these results are doubtful; see the notes after them.", "values": {"sites": {"La1": {"Vzz_1e21_V_per_m2": 11.3, "asymmetry": 0.42, "isotope": "139La", "quadrupole_coupling_size_MHz": 56.4, "highest_NQR_line_MHz": 11.9}, "La2": {"Vzz_1e21_V_per_m2": 10.5, "asymmetry": 0.61, "isotope": "139La", "quadrupole_coupling_size_MHz": 52.2, "highest_NQR_line_MHz": 10.7}, "Pt1": {"Vzz_1e21_V_per_m2": 32.2, "asymmetry": 0.13, "Vzz_axis": "at 85° to its shortest bond (to Al)"}, "Pt2": {"Vzz_1e21_V_per_m2": 7.56, "asymmetry": 0.73, "Vzz_axis": "towards a neighbouring Al"}, "Pt3": {"Vzz_1e21_V_per_m2": 11.0, "asymmetry": 0.77, "Vzz_axis": "at 72° to its shortest bond (to Al)"}, "Al1": {"Vzz_1e21_V_per_m2": 3.01, "asymmetry": 0.42, "isotope": "27Al", "quadrupole_coupling_size_MHz": 10.7, "highest_NQR_line_MHz": 3.1}, "Al2": {"Vzz_1e21_V_per_m2": 1.36, "asymmetry": 0.96, "isotope": "27Al", "quadrupole_coupling_size_MHz": 4.81, "highest_NQR_line_MHz": 1.28}, "Al3": {"Vzz_1e21_V_per_m2": 1.85, "asymmetry": 0.43, "isotope": "27Al", "quadrupole_coupling_size_MHz": 6.56, "highest_NQR_line_MHz": 1.9}, "Al4": {"Vzz_1e21_V_per_m2": -3.06, "asymmetry": 0.56, "isotope": "27Al", "quadrupole_coupling_size_MHz": 10.8, "highest_NQR_line_MHz": 3.08}, "Al5": {"Vzz_1e21_V_per_m2": 1.32, "asymmetry": 0.69, "isotope": "27Al", "quadrupole_coupling_size_MHz": 4.69, "highest_NQR_line_MHz": 1.31}}}, "structure": {"cell": {"a": 4.373, "b": 25.729, "c": 6.89}, "sites": [["La", "4a", 0, 0.0196, 0], ["La", "4a", 0, 0.3238, 0.0365], ["Pt", "4a", 0, 0.1089, 0.7478], ["Pt", "4a", 0, 0.2735, 0.5545], ["Pt", "4a", 0, 0.4443, 0.7861], ["Al", "4a", 0, 0.1029, 0.3595], ["Al", "4a", 0, 0.2066, 0.8584], ["Al", "4a", 0, 0.2125, 0.2493], ["Al", "4a", 0, 0.3717, 0.5097], ["Al", "4a", 0, 0.4414, 0.164]], "relaxed_in": "r²SCAN", "starting_structure": "a calculated one from the Alexandria database"}, "ground_state": {"method": "r²SCAN", "program": "dft", "energy_above_hull_meV_per_atom": 76, "magnetic_order": "none"}, "notes_on_the_results": {"notes": ["At Pt2, a coarser mesh of k-points changes the gradient by 8%.", "By Löwdin's projections in the DFT code, Pt1's d orbitals hold 8.99 electrons, and dxy + dx²−y² − (dxz + dyz)/2 − dz² is −0.01, with z along the axis of Vzz; Pt2's d orbitals hold 8.99 electrons, and dxy + dx²−y² − (dxz + dyz)/2 − dz² is −0.01, with z along the axis of Vzz; Pt3's d orbitals hold 8.99 electrons, and dxy + dx²−y² − (dxz + dyz)/2 − dz² is −0.01, with z along the axis of Vzz. These counts move charge from anions to cations, so they compare only between sites with like neighbours, and to about 0.03 electron. A positive imbalance makes Vzz more positive, but uneven p orbitals, which aren't counted, often outweigh it.", "The gradient at Pt1, Pt2 and Pt3 is what is left of large parts that cancel.", "At La1, La2, Al1, Al2, Al3, Al4 and Al5, a coarser mesh of k-points may change the gradient by up to a quarter, or by 0.04 × 10²¹ V/m² where it is small.", "We haven't compared a gradient at Pt1, Pt2 and Pt3 with measurement, so the known error doesn't cover it.", "Where the asymmetry is near 1, Vzz's sign and axis say little.", "The remaining notes are on the crystal's structure and ground state.", "Another structure of this formula, one built by analogy with a form of La₂Zn₃Al₅, in space group Ibam, lies 59 meV per atom below the crystal."]}, "run_times": {"this_property": ["r²SCAN single point with electric field gradients (20 atoms, 560 k-points): 98 s on 4 vCPUs (AMD EPYC).", "r²SCAN single point with electric field gradients on a coarser k-mesh as a check (20 atoms, 288 k-points): 94 s on 4 vCPUs (Intel Xeon).", "r²SCAN single point (20 atoms, 288 k-points): 27 s on 16 vCPUs (AMD EPYC).", "Together these used 20 vCPU-minutes."]}}